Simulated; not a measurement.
{"formula": "Mg4Cu2Zn", "space_group": "R-3m", "property": "Bader charges", "method": {"name": "r²SCAN, with Bader's analysis of the density", "program": "our DFT code", "known_error": "In our tests on over 100 crystals, our DFT code's and VASP's mean charges of an element differed by 0.01 e in the median, and by about 0.3 e at most, in perchlorates, where our DFT code's match a calculation with all the electrons."}, "notes": ["Sites are numbered by element in the order of the structure's list, and are given only where an element's atoms differ by 0.05 e or more.", "A Bader charge is not an oxidation state: in a salt it's usually smaller, and in an alloy it also counts how the atoms share the space.", "Our own script averages the atoms' charges, and gives any maximum of the density on a bond between two like atoms of a non-metal or metalloid to those atoms.", "Electrons between the atoms, as in an electride, count as an atom's unless the density has a maximum there."], "values": {"mean_charges_e": {"Mg": 1.47, "Cu": -2.29, "Zn": -1.32}, "charges_of_unlike_sites_e": {"Mg1": 1.43, "Mg2": 1.52}, "mean_basin_volumes_Å3": {"Mg": 7.3, "Cu": 34.3, "Zn": 24.9}}, "structure": {"cell": {"a": 4.47, "c": 21.257}, "sites": [["Mg", "6c", 0, 0, 0.1301], ["Mg", "6c", 0, 0, 0.3834], ["Cu", "6c", 0, 0, 0.2571], ["Zn", "3a", 0, 0, 0]], "relaxed_in": "r²SCAN", "starting_structure": "a calculated one from the Alexandria database"}, "ground_state": {"method": "r²SCAN", "program": "our DFT code", "energy_above_hull_meV_per_atom": 101, "magnetic_order": "none"}, "run_times": {"this_property": ["Our DFT code, r²SCAN single point with Bader charges (7 atoms, 864 k-points): 31 s on 4 vCPUs (Intel Xeon)."]}}